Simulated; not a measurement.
{"formula": "SrCoZnP", "space_group": "P4/nmm", "property": "plasma frequency and Fermi velocity", "method": {"name": "r²SCAN+rVV10", "program": "The DFT code and BoltzTraP2 26.3.1", "known_error": "In our tests on 28 metals, its plasma frequencies missed the measured ones by 13% in the median and were mostly too high, most of all in the magnets Fe and FeSn, at 1.7 and 2.6 times the measured."}, "notes": ["BoltzTraP2 interpolated the bands from 315 irreducible k-points. The sums over the Fermi surface are at 300 K, without spin–orbit coupling. The plasma frequency is Drude's, unscreened. All electrons are taken to have one mean free path λ, which isn't calculated. Correlations that make electrons heavier are left out.", "These are the figures of the magnetic order that is given, and can change much with that order.", "The remaining notes are on the crystal's structure and ground state.", "r²SCAN puts the magnetic metals Cr, Fe and Co too low in energy beside many of their compounds, so one that has been made can seem unstable, most of all where that element is among its competing phases.", "r²SCAN+rVV10 can give a metal moments that are too large, or that the real one lacks, and can choose the wrong order."], "caution": "The crystal's structure or ground state is in some doubt; see the notes after the results.", "values": {"plasma_frequency_eV": 5.02, "rms_fermi_velocity_1e5_m_per_s": 6.84, "resistivity_times_mean_free_path_1e-16_ohm_m2": 15.3, "lowest_plasma_frequency_eV": 2.31, "highest_plasma_frequency_eV": 5.93, "resistivity_times_mean_free_path_along_best_axis_1e-16_ohm_m2": 11.4, "resistivity_times_mean_free_path_along_worst_axis_1e-16_ohm_m2": 45.8, "spin_polarisation_of_current_percent": 9}, "structure": {"origin_choice": 2, "cell": {"a": 3.767, "c": 11.125}, "sites": [["Sr", "2c", 0.25, 0.25, 0.2434], ["Co", "2a", 0.75, 0.25, 0], ["Zn", "2b", 0.75, 0.25, 0.5], ["P", "2c", 0.25, 0.25, 0.8978]], "relaxed_in": "r²SCAN+rVV10", "starting_structure": "a calculated one from the Alexandria database"}, "ground_state": {"method": "r²SCAN+rVV10", "program": "dft", "energy_above_hull_meV_per_atom": 142, "magnetic_order": "ferromagnetic", "kind_of_order_is_decided_in_this_method": false}, "notes_on_the_results": {"notes": ["The plasma frequency is 5.93 eV in the ab plane and 2.31 along c, with a root mean square of 5.02.", "The resistivity times λ is 11.4 × 10⁻¹⁶ Ω m² in the ab plane and 45.8 along c, with a harmonic mean of 15.3.", "The mean plasma frequency is 3.70 eV for the majority spin and 3.40 eV for the minority spin, which add in squares. In these sums the two spins have 0.27 and 0.14 states per eV and atom, with root-mean-square velocities of 6.24 and 7.83 × 10⁵ m/s. With one relaxation time, the current's spin polarisation is 9%, in favour of the majority spin.", "The remaining notes are on the crystal's structure and ground state.", "The magnetic order is undecided, since the lowest states are too close to rank with confidence."]}, "run_times": {"this_property": ["r²SCAN+rVV10 single point with band energies, 5 runs (8 atoms, 1,024 k-points, spin-polarised): from 21 s (bands at 315 k-points) to 29 s (bands at 320 k-points) on 16 vCPUs (AMD EPYC), summing to 2.0 min.", "BoltzTraP2, band interpolation and Boltzmann transport, 3 runs (8 atoms, 10 bands): from 7 s (56 irreducible k-points) to 12 s (140 irreducible k-points) on 4 vCPUs (AMD EPYC), summing to 30 s.", "Together these used 35 vCPU-minutes."]}}